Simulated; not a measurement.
{"formula": "Zr2IrCu", "space_group": "P2_1/m", "property": "relaxed structure and formation energy", "method": {"name": "r²SCAN", "program": "dft", "known_error": "On alloys and other crystals with few anions or none in our tests, it missed measured formation enthalpies by 0.05 eV per atom and volumes by 1.5% on average. Its competing phases and elements may have used any of our builds. Put on one zero, their energies agreed within 0.13 meV per atom in nine of ten, but about one magnetic run in fifty ended in another state."}, "notes": ["A learned potential took the relaxation's first steps, and DFT finished it. No distortion of lower symmetry was looked for, except any that an order of spins or orbitals brings, so the crystal may be unstable against one.", "The values with spin–orbit coupling rest on a further run, with no atom moved. All the others leave it out.", "The hull is built from a list of measured and predicted phases of these elements, in the same method. Most of those were relaxed by a learned potential and then loosely by DFT, which in a few left the potential's cell as it was.", "In our tests the cohesive energies of 22 transition metals missed by 0.4 eV per atom on average, and a compound carries its elements' errors in proportion.", "The states at the Fermi level are averaged over about 0.1 eV.", "A label such as Zr1 counts that element's sites, in the structure's order.", "The formation energy is relative to ω-Zr (lower in r²SCAN than its usual form), fcc Ir and fcc Cu."], "structure": {"cell": {"a": 5.286, "b": 4.23, "c": 6.677, "beta": 105.03}, "sites": [["Zr", "2e", 0.215, 0.25, 0.4352], ["Zr", "2e", 0.2247, 0.25, 0.9446], ["Ir", "2e", 0.675, 0.25, 0.7842], ["Cu", "2e", 0.6662, 0.25, 0.2923]], "relaxed_in": "r²SCAN", "before_relaxation": {"source": "a calculated one from the Alexandria database", "space_group": "P2_1/m", "cell": {"a": 5.312, "b": 4.269, "c": 6.719, "beta": 105.27}, "sites": [["Zr", "2e", 0.2137, 0.25, 0.4342], ["Zr", "2e", 0.2229, 0.25, 0.9438], ["Ir", "2e", 0.6733, 0.25, 0.7841], ["Cu", "2e", 0.6665, 0.25, 0.2918]]}}, "values": {"formation_energy_eV_per_atom": -0.64, "energy_above_hull_meV_per_atom": 0, "cohesive_energy_eV_per_atom": 6.24, "band_gap_eV": 0.0, "states_at_fermi_level_per_eV_per_atom": 0.51, "unenhanced_sommerfeld_coefficient_mJ_per_K2_per_mol_of_atoms": 1.19, "density_g_per_cm3": 10.09, "volume_Å3_per_atom": 18.02, "magnetic_order": "none", "formation_energy_with_spin_orbit_eV_per_atom": -0.64, "band_gap_with_spin_orbit_eV": 0.0, "states_at_fermi_level_with_spin_orbit_per_eV_per_atom": 0.47, "dimensions_of_bonding": 3, "is_polar": false, "nearest_neighbours_Å": {"Zr–Ir": 2.72, "Ir–Cu": 2.74}, "neighbours": {"Zr1": "3 Ir (2 at 2.72 and 1 at 2.90 Å), 4 Cu (2 at 2.75, 1 at 2.79 and 1 at 2.81 Å) and 8 Zr at 3.29 to 3.64 Å", "Zr2": "4 Ir (2 at 2.75, 1 at 2.82 and 1 at 2.85 Å), 3 Cu (2 at 2.79 and 1 at 2.83 Å) and 8 Zr at 3.29 to 3.64 Å", "Ir": "7 Zr at 2.72 to 2.90 Å and 3 Cu (2 at 2.74 and 1 at 3.27 Å)", "Cu": "3 Ir (2 at 2.74 and 1 at 3.27 Å) and 7 Zr at 2.75 to 2.83 Å"}, "lowest_mixture_of_other_formulas": [{"formula": "Zr5Ir3", "space_group": "P6_122", "share_of_atoms": 0.549, "formation_energy_eV_per_atom": -0.825, "structure_is_from": "the Materials Project"}, {"formula": "Zr14Cu51", "space_group": "P-6", "share_of_atoms": 0.319, "formation_energy_eV_per_atom": -0.176, "structure_is_from": "the Materials Project"}, {"formula": "Zr2Ir", "space_group": "Pnma", "share_of_atoms": 0.132, "formation_energy_eV_per_atom": -0.765, "structure_is_from": "Alexandria"}], "energy_above_that_mixture_meV_per_atom": -29}, "notes_on_the_results": {"notes": ["Learned potentials relaxed some other structures of this formula and put them higher, and DFT didn't calculate them. The nearest is in space group Fm-3m, and is estimated to lie about 70 meV per atom higher.", "The relaxed crystal is itself among the listed phases, one from Alexandria.", "No lower state came from starting with parallel or opposed spins."]}, "run_times": {"relaxation_and_ground_state": ["The learned potential PET-MAD, first guess at the structure, which DFT may not use (8 atoms): 12 s on 4 vCPUs (AMD EPYC).", "r²SCAN single point, 9 runs (8 atoms): from 9 s (240 k-points, light settings) to 42 s (240 k-points, spin-polarised, light settings) on 4 vCPUs (AMD EPYC), summing to 3.4 min.", "r²SCAN single point, 3 runs: from 6 s (8 atoms, 616 k-points) to 17 s (16 atoms, 120 k-points, spin-polarised, light settings) on 16 vCPUs (AMD EPYC), summing to 40 s.", "r²SCAN relaxation (8 atoms, 270 k-points, 9 steps): 17 s on 16 vCPUs (AMD EPYC).", "r²SCAN single point with band energies (8 atoms, 288 k-points, bands at 420 k-points): 17 s on 16 vCPUs (AMD EPYC).", "r²SCAN single point with density of states (8 atoms, 150 k-points, 1,200-point k-mesh for the density of states): 12 s on 16 vCPUs (AMD EPYC).", "r²SCAN+SOC single point with density of states (8 atoms, 150 k-points, 1,200-point k-mesh for the density of states): 38 s on 16 vCPUs (AMD EPYC).", "Together these used 47 vCPU-minutes."]}}